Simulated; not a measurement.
{"formula": "Rh4PtZn2Ga", "space_group": "P4/mmm", "property": "Bader charges", "method": {"name": "r²SCAN, with Bader's analysis of the density", "program": "our DFT code", "known_error": "In our tests on over 100 crystals, our DFT code's and VASP's mean charges of an element differed by 0.01 e in the median, and by about 0.3 e at most, in perchlorates, where our DFT code's match a calculation with all the electrons."}, "notes": ["Sites are numbered by element in the order of the structure's list, and are given only where an element's atoms differ by 0.05 e or more.", "A Bader charge is not an oxidation state: in a salt it's usually smaller, and in an alloy it also counts how the atoms share the space.", "Our own script averages the atoms' charges, and gives any maximum of the density on a bond between two like atoms of a non-metal or metalloid to those atoms.", "Electrons between the atoms, as in an electride, count as an atom's unless the density has a maximum there.", "The values leave out spin–orbit coupling."], "structure": {"cell": {"a": 4.149, "c": 6.399}, "sites": [["Rh", "4i", 0, 0.5, 0.2649], ["Pt", "1a", 0, 0, 0], ["Zn", "1b", 0, 0, 0.5], ["Zn", "1c", 0.5, 0.5, 0], ["Ga", "1d", 0.5, 0.5, 0.5]], "relaxed_in": "r²SCAN", "starting_structure": "a calculated one from the Open Quantum Materials Database"}, "values": {"mean_charges_e": {"Rh": -0.32, "Pt": -0.41, "Zn": 0.52, "Ga": 0.67}, "charges_of_unlike_sites_e": {"Zn1": 0.46, "Zn2": 0.58}, "mean_basin_volumes_Å3": {"Rh": 15.5, "Pt": 17.0, "Zn": 10.4, "Ga": 10.6}}, "ground_state": {"method": "r²SCAN", "program": "our DFT code", "energy_above_hull_meV_per_atom": 107, "magnetic_order": "none"}, "run_times": {"this_property": ["Our DFT code, r²SCAN single point with Bader charges (8 atoms, 810 k-points): 35 s on 4 vCPUs (Intel Xeon)."]}}